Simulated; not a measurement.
{"formula": "SnMo6S8", "space_group": "R-3", "property": "optical response and colour of a metal", "method": {"name": "r²SCAN", "program": "dft", "known_error": "In our tests on 21 metals, its reflectance near 633 nm missed the measured one by 4 percentage points in the median, but by 19 to 28 in copper, TiN and AuAl₂, and in an earlier test by 38 in VN."}, "notes": ["The spectrum is that of independent particles, without local fields or spin–orbit coupling. The free electrons' damping isn't calculated, but taken as 0.1 eV. The transitions between bands are smeared by 0.1 eV, and their lifetimes, which would smooth peaks and dips, are left out.", "A reflectance is a flat surface's at normal incidence, and the colour is that of its mirror reflection in daylight. They and ε are means over polarisations. The film is free-standing and has that mean ε, and the sunlight is AM1.5G. The sphere is far smaller than the wavelength, and a value for a range is a mean over photon energy. The dip is the lowest clear local minimum from 390 to 750 nm, and its place is only rough.", "The lowest plasmon is taken as the first energy at which ε₁ rises through zero with an ε₂ under 2, or under 5 if that zero is sharp. The strongest peak of energy loss can lie far higher. Over 8 eV ε₁ often grazes zero, so the plasmon can be many eV wide, and another zero could have counted. Its energy hasn't been tested against measurement."], "structure": {"cell": {"a": 9.273, "c": 11.417}, "sites": [["Sn", "3a", 0, 0, 0], ["Mo", "18f", 0.014, 0.1719, 0.4031], ["S", "6c", 0, 0, 0.2418], ["S", "18f", 0.0085, 0.3774, 0.2516]], "relaxed_in": "r²SCAN", "starting_structure": "a calculated one from the Materials Project"}, "values": {"unscreened_plasma_energy_of_free_electrons_eV": 1.65, "least_unscreened_plasma_energy_over_polarisations_eV": 1.51, "polarisation_of_plasmon_and_onset": "along c", "lowest_plasmon_eV": 22.16, "interband_onset_eV": null, "reflectance_percent": {"450 nm": 42, "550 nm": 42, "633 nm": 42, "650 nm": 42}, "permittivity_at_633_nm": {"ε1": 15, "ε2": 12}, "dip_in_reflectance": {"wavelength_nm": 690, "reflectance_percent": 41}, "interband_ε2": {"0.5 eV": 14, "0.75 eV": 6.2, "1 eV": 4.1, "1.25 eV": 2.5, "1.5 eV": 11, "2 eV": 12, "3 eV": 16, "5 eV": 12}, "colour_CIELAB": {"L*": 71, "a*": 1, "b*": -1, "C*": 1}, "sunlight_absorbed_by_an_opaque_piece_percent": 60, "daylight_through_a_10_nm_film_percent": 30, "width_of_hyperbolic_range_eV": 0.0, "absorption_of_a_small_sphere_in_water_um2_per_um3": {"400 to 700 nm": 7.8, "700 to 1350 nm": 2.3}, "mean_interband_ε2_from_800_to_2500_nm": 6.2}, "ground_state": {"method": "r²SCAN", "program": "dft", "energy_above_hull_meV_per_atom": 29, "magnetic_order": "none"}, "notes_on_the_results": {"notes": ["The free electrons' plasma energy is 1.65 eV (1.5 across c and 1.9 along c). The plasmon is given for light polarised along c, where the crystal conducts best. That polarisation's ε₁ first rises through zero at 0.67 eV, but with an ε₂ of 9.7 that is too damped to count as a plasmon. The lowest zero that is sharp, or has little loss, is the plasmon at 22.16 eV.", "Up to 8 eV, the mean ε₂ of the transitions between bands has a local peak of 18 at 3.4 eV. For light polarised along c, the ε₂ of the transitions between bands is already over 1 at 0.3 eV, the lowest energy that is looked at, so no onset is given. A clear window, in which it stays under 1 just above the plasmon, is looked for only where the plasmon lies under 5 eV.", "At 633 nm, depending on the polarisation, it reflects 41% across c and 45% along c, a contrast of 4 points.", "Between 0.5 and 5 eV, a small sphere of it in water absorbs with its most prominent peak at 0.67 eV, where its cross-section for each volume is 5.5 μm² per μm³ and ε is 0.01 + 9.7i for the polarisation that absorbs most. By 5 eV that cross-section has risen further, to 42. The sphere's plasmon needs ε₁ near −3.5 and a small ε₂.", "From 4.03 eV to 4.88 eV, ε₁ is negative for one polarisation and positive for another, and that is the widest of several such stretches. But to count as hyperbolic it has to be larger in size than ε₂ in both, and no such range is 0.05 eV wide. Within that stretch it comes nearest at 4.46 eV, where ε is 1.8 + 11i across c and −1.8 + 11i along c.", "The remaining notes are on the crystal's structure and ground state.", "The ground state's Fermi level lies about 0.3 eV below a gap of about 1.1 eV, with 2 holes between them for every 15 atoms."]}, "run_times": {"this_property": ["r²SCAN single point with independent-particle optics (15 atoms, 250 k-points, 113 empty bands): 19 min on 16 vCPUs (AMD EPYC)."]}}